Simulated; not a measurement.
{"formula": "KCaHfSbO6", "space_group": "F-43m", "property": "orbital make-up of the electronic states", "method": {"name": "r²SCAN, with Löwdin's projections of the states", "program": "our DFT code", "known_error": "In our tests on 61 crystals, our DFT code and VASP agreed within 0.05 eV on a centre and 1 point on a share nine times in ten, but another choice of orbitals often changes a share by 10 to 60% of itself, and typically moves a centre by 0.1 eV, or by 0.3 for an early metal's d and 0.7 for a metal's p."}, "notes": ["Our DFT code projects the states on free atoms' orbitals, made orthogonal by Löwdin's method, and our own script averages over energy, so counts and shares are approximate.", "A shell's centre is the mean energy of the middle 80% of its filled states, over all its element's atoms, and its marks are the means around their 10% and 90% points. Its count includes its share of the bonds, so a formally empty shell has one too.", "What a shell has below the lowest energy that is counted, as in the 2s bands of N, O and F, is left out, so its count can be short.", "Energies are from the valence-band top, and states are counted down to −12 eV, or −17 for K 3p and Sb 5s. A shell may have gaps between its marks, so its centre is a mean and needn't be a level. Weight in a distant band can pull a mark far out, and the centre too.", "The shares of the highest filled and the lowest empty state are means over any states that are degenerate with them. Those within 0.3 eV can differ, since a flatter band nearby can outweigh that state.", "The rest of the states lies in shells that aren't named, such as most elements' outer s, or in no orbital, as between the atoms. At the lowest empty state it is so large that the named shells are a poor description. Most metals' empty p shells aren't projected on, so their neighbours' counts and shares take in part of that weight.", "The empty d shell of Ca is projected on for the shares, and not for the counts.", "The d shell of Ca is wide enough to take in part of the neighbours' states, so its weight in the filled states can be too high.", "These states are calculated without spin–orbit coupling, which would split Hf 5d and Sb 5p.", "The remaining notes are on the crystal's structure and ground state.", "The gap in r²SCAN is typically 20 to 30% too narrow, by our tests."], "values": {"filled_shells": {"K 3p": {"electrons_per_atom": 6.0, "centre_eV": -11.06, "lower_mark_eV": -11.1, "upper_mark_eV": -11.0}, "Hf 5d": {"electrons_per_atom": 1.8, "centre_eV": -3.26, "lower_mark_eV": -5.8, "upper_mark_eV": -1.8}, "Sb 5s": {"electrons_per_atom": 0.6, "centre_eV": -7.89, "lower_mark_eV": -8.3, "upper_mark_eV": -7.4}, "Sb 5p": {"electrons_per_atom": 1.0, "centre_eV": -4.76, "lower_mark_eV": -5.4, "upper_mark_eV": -3.2}, "O 2p": {"electrons_per_atom": 5.1, "centre_eV": -2.15, "lower_mark_eV": -5.1, "upper_mark_eV": -0.6}}, "shares_within_0.3_eV_of_the_valence_band_top_percent": {"O 2p": 98, "the rest": 1}, "shares_within_0.3_eV_of_the_conduction_band_bottom_percent": {"Sb 5s": 32, "O 2p": 19, "Hf 5d": 14, "the rest": 34}, "shares_of_the_highest_filled_state_percent": {"O 2p": 99, "the rest": 1}, "shares_of_the_lowest_empty_state_percent": {"Sb 5s": 23, "O 2p": 15, "the rest": 63}}, "structure": {"cell": {"a": 8.041}, "sites": [["K", "4a", 0, 0, 0], ["Ca", "4b", 0.5, 0.5, 0.5], ["Hf", "4c", 0.25, 0.25, 0.25], ["Sb", "4d", 0.75, 0.75, 0.75], ["O", "24g", 0.5055, 0.25, 0.25]], "relaxed_in": "r²SCAN", "starting_structure": "a calculated one from the Alexandria database"}, "ground_state": {"method": "r²SCAN", "program": "our DFT code", "energy_above_hull_meV_per_atom": 37, "magnetic_order": "none"}, "notes_on_the_results": {"notes": ["The highest energy at which K 3p holds most of the states is −10.93 eV, and the next band begins 0.80 eV above that."]}, "run_times": {"this_property": ["Our DFT code, r²SCAN single point with density of states, 2 runs (10 atoms, 6×6×6 k-mesh, 12×12×12 k-mesh for the density of states): 6 to 9 s each on 16 vCPUs.", "Of these, the runs added for the analysis of the shells (methods run: r²SCAN) used 2.4 vCPU-minutes.", "Of these, the runs added for the analysis of the band edges (methods run: r²SCAN) used 96 vCPU-seconds.", "A calculation may also rest on runs that weren't added for it."]}}